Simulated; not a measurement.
{"formula": "Ca3Pu2ZrN6", "space_group": "C2/m", "property": "orbital make-up of the electronic states", "method": {"name": "r²SCAN, with Löwdin's projections of the states", "program": "our DFT code", "known_error": "In our tests on 61 crystals, our DFT code and VASP agreed within 0.05 eV on a centre and 1 point on a share nine times in ten, but another choice of orbitals often changes a share by 10 to 60% of itself, and typically moves a centre by 0.1 eV, or by 0.3 for an early metal's d and 0.7 for a metal's p."}, "notes": ["Our DFT code projects the states on free atoms' orbitals, made orthogonal by Löwdin's method, and our own script averages over energy, so counts and shares are approximate.", "A shell's centre is the mean energy of the middle 80% of its filled states, over all its element's atoms, and its marks are the means around their 10% and 90% points. Its count includes its share of the bonds, so a formally empty shell has one too.", "What a shell has below the lowest energy that is counted, as in the 2s bands of N, O and F, is left out, so its count can be short.", "Energies are from the valence-band top, and states are counted down to −12 eV. A shell may have gaps between its marks, so its centre is a mean and needn't be a level. Weight in a distant band can pull a mark far out, and the centre too.", "In reality the 5f states of Pu are much changed by spin–orbit coupling and by correlation, which are left out, so their figures are only a rough guide.", "The shares of the highest filled and the lowest empty state are means over any states that are degenerate with them. Those within 0.3 eV can differ, since a flatter band nearby can outweigh that state.", "The rest of the states lies in shells that aren't named, such as most elements' outer s, or in no orbital, as between the atoms. Most metals' empty p shells aren't projected on, so their neighbours' counts and shares take in part of that weight.", "The empty d shell of Ca is projected on for the shares, and not for the counts.", "The d shells of Ca and Pu are wide enough to take in part of the neighbours' states, so their weight in the filled states can be too high.", "The remaining notes are on the crystal's structure and ground state.", "A partly filled 5f shell has several states in r²SCAN, and a calculation can end in one that is up to 0.1 eV per atom above the lowest, with another gap and another ranking of the magnetic orders.", "r²SCAN puts the filled 5f levels of plutonium too high and the empty ones too low, so the real gap may be much wider than r²SCAN's. Spin–orbit coupling, which is left out, splits the 5f bands of plutonium, and may change the band gap markedly.", "r²SCAN can choose the wrong magnetic order, or give one to a crystal that really has none."], "caution": "The crystal's structure or ground state is in some doubt; see the notes after the results.", "structure": {"cell": {"a": 5.959, "b": 10.321, "c": 5.987, "beta": 109.38}, "sites": [["Ca", "2a", 0, 0, 0], ["Ca", "4g", 0, 0.3364, 0], ["Pu", "4h", 0, 0.167, 0.5], ["Zr", "2d", 0, 0.5, 0.5], ["N", "4i", 0.2491, 0, 0.717], ["N", "8j", 0.2339, 0.3384, 0.7178]], "relaxed_in": "r²SCAN", "starting_structure": "a calculated one from the Alexandria database"}, "values": {"filled_shells": {"Pu 6d": {"electrons_per_atom": 1.7, "centre_eV": -3.18, "lower_mark_eV": -4.4, "upper_mark_eV": -1.8}, "Pu 5f": {"electrons_per_atom": 4.9, "centre_eV": -1.29, "lower_mark_eV": -2.9, "upper_mark_eV": -0.4}, "Zr 4d": {"electrons_per_atom": 2.1, "centre_eV": -3.07, "lower_mark_eV": -4.1, "upper_mark_eV": -1.5}, "N 2p": {"electrons_per_atom": 4.2, "centre_eV": -2.64, "lower_mark_eV": -3.9, "upper_mark_eV": -1.4}}, "shares_within_0.3_eV_of_the_valence_band_top_percent": {"Pu 5f": 68, "N 2p": 23, "Ca 3d": 3, "Pu 6d": 2, "Zr 4d": 2, "the rest": 2}, "shares_within_0.3_eV_of_the_conduction_band_bottom_percent": {"Pu 5f": 74, "Ca 3d": 9, "Pu 6d": 6, "Zr 4d": 4, "N 2p": 4, "the rest": 2}, "shares_of_the_highest_filled_state_percent": {"Pu 5f": 77, "N 2p": 20, "Ca 3d": 1, "the rest": 1}, "shares_of_the_lowest_empty_state_percent": {"Ca 3d": 43, "Pu 6d": 26, "Zr 4d": 20, "N 2p": 5, "Pu 5f": 4, "the rest": 2}, "other_spins_edge_below_the_valence_band_top_eV": 1.17, "other_spins_edge_above_the_conduction_band_bottom_eV": 0.29, "top_and_bottom_have_opposite_spins": false}, "ground_state": {"method": "r²SCAN", "program": "our DFT code", "energy_above_hull_meV_per_atom": 0, "magnetic_order": "ferromagnetic", "kind_of_order_is_decided_in_this_method": false}, "notes_on_the_results": {"notes": ["The remaining notes are on the crystal's structure and ground state.", "The ground state's moments on plutonium are the spins alone, without the orbital moments that spin–orbit coupling brings. The real moments on plutonium, and their order, may be quite different, or they may vanish.", "The magnetic order is undecided, since the lowest states are too close to rank with confidence.", "The gap depends on the order: in r²SCAN and on the same k-points, another state, with opposed spins and no net moment, has a gap that is 0.12 eV wider.", "A distortion to a lower symmetry shifts atoms by up to 0.03 Å, which is averaged out in the structure that is given."]}, "run_times": {"this_property": ["Our DFT code, r²SCAN single point with density of states, 2 runs (48 atoms, 64 k-points, 1,083-point k-mesh for the density of states, spin-polarised): 19 to 25 min each on 16 vCPUs (Intel Xeon).", "Of these, the runs added for the analysis of the shells (methods run: r²SCAN) used 5.0 vCPU-hours.", "Of these, the runs added for the analysis of the band edges (methods run: r²SCAN) used 6.7 vCPU-hours.", "A calculation may also rest on runs that weren't added for it."]}}